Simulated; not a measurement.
{"formula": "NbPd3", "space_group": "I4/mmm", "property": "surface energy and work function", "of": {"face": "(0 0 1)", "termination": "half a plane of Pd, with NbPd at 2.01 Å beneath it as cut"}, "method": {"name": "r²SCAN on a slab", "program": "dft", "known_error": "In our r²SCAN tests, work functions were 0.2 eV too low on average and up to 0.7 (37 faces of 16 crystals), and five elements' mean surface energies within 21% of measurement; compounds' are untested."}, "notes": ["The surface stress is rough: in our test on one face of a metal, it went from 0.8 to 1.9 N/m with the mesh and the thickness.", "The cut leaves half of one plane on each side, and a face that ends in a whole plane can have very different values.", "The cut breaks 39.4 Pd–Pd (2.76 to 2.80 Å) and 26.3 Nb–Pd (2.80 Å) bonds per nm², for the two new faces together.", "The slab is bare and stoichiometric. A learned potential (PET-OMat) chose its cut and starting positions, from which r²SCAN relaxed it. A reconstruction may have been missed, and no other thickness was tried."], "values": {"surface_energy_J_per_m2": 2.14, "work_function_eV": 4.26, "tensile_surface_stress_averaged_over_directions_N_per_m": 2.4, "outer_atoms_move_out_from_slab_middle_A": {"Pd": -0.23}}, "structure": {"cell": {"a": 3.901, "c": 8.027}, "sites": [["Nb", "2a", 0, 0, 0], ["Pd", "2b", 0, 0, 0.5], ["Pd", "4d", 0, 0.5, 0.25]], "relaxed_in": "r²SCAN", "starting_structure": "a measured one from the Crystallography Open Database", "slab": {"atoms": 32, "thickness_A": 16.1, "surface_cell": {"a": 5.52, "b": 5.52, "gamma": 90.0}}}, "ground_state": {"method": "r²SCAN", "program": "dft", "energy_above_hull_meV_per_atom": 0, "magnetic_order": "none"}, "notes_on_the_results": {"notes": ["Another cut of this face gives 2.18 J/m², as the mean of its two sides."]}, "run_times": {"this_property": ["The learned potential PET-OMat, first guess at the structure, which DFT may not use (4 atoms): 9 s on 4 vCPUs (AMD EPYC).", "The learned potential PET-OMat, screening and relaxations of candidate slabs, 3 runs (at most 112 atoms): from 23 s (1 face) to 2.0 min (13 faces) on 16 vCPUs (AMD EPYC), summing to 2.8 min.", "r²SCAN relaxation in a fixed cell, 5 runs (cell with vacuum): from 42 s (16 atoms, 100 k-points, 4 steps) to 5.4 min (32 atoms, 49 k-points, 7 steps) on 16 vCPUs, summing to 13 min.", "r²SCAN single point, 5 runs: from 34 s (8 atoms, 1,700 k-points) to 3.2 min (32 atoms, 100 k-points, cell with vacuum) on 16 vCPUs, summing to 6.3 min.", "r²SCAN single point, 5 runs: from 64 s (4 atoms, 3,332 k-points) to 3.5 min (8 atoms, 1,862 k-points) on 4 vCPUs, summing to 10 min.", "Together these used 6.7 vCPU-hours.", "These runs were for 5 cuts of its faces together."]}}